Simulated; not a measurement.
{"formula": "LaNiAuSn2", "space_group": "P4/nmm", "property": "optical response and colour of a metal", "method": {"name": "r²SCAN", "program": "dft", "known_error": "In our tests on 21 metals, its reflectance near 633 nm missed the measured one by 4 percentage points in the median, but by 19 to 28 in copper, TiN and AuAl₂, and in an earlier test by 38 in VN."}, "notes": ["The spectrum is that of independent particles, without local fields or spin–orbit coupling. The free electrons' damping isn't calculated, but taken as 0.1 eV. The transitions between bands are smeared by 0.1 eV, and their lifetimes, which would smooth peaks and dips, are left out.", "A reflectance is a flat surface's at normal incidence, and the colour is that of its mirror reflection in daylight. They and ε are means over polarisations. The film is free-standing and has that mean ε, and the sunlight is AM1.5G. The sphere is far smaller than the wavelength, and a value for a range is a mean over photon energy. The dip is the lowest clear local minimum from 390 to 750 nm, and its place is only rough.", "r²SCAN puts the filled d bands of Au too high, so any transitions from them begin too low, in a true metal by some tenths of an eV. r²SCAN misplaces the f levels of La, so the transitions from or to them are unreliable.", "The lowest plasmon is taken as the first energy at which ε₁ rises through zero with an ε₂ under 2, or under 5 if that zero is sharp. The strongest peak of energy loss can lie far higher. Over 8 eV ε₁ often grazes zero, so the plasmon can be many eV wide, and another zero could have counted. Its energy hasn't been tested against measurement."], "structure": {"origin_choice": 2, "cell": {"a": 4.586, "c": 10.45}, "sites": [["La", "2c", 0.25, 0.25, 0.2518], ["Ni", "2c", 0.25, 0.25, 0.611], ["Au", "2a", 0.75, 0.25, 0], ["Sn", "2b", 0.75, 0.25, 0.5], ["Sn", "2c", 0.25, 0.25, 0.8481]], "relaxed_in": "r²SCAN", "starting_structure": "a calculated one from the Open Quantum Materials Database"}, "values": {"unscreened_plasma_energy_of_free_electrons_eV": 4.72, "least_unscreened_plasma_energy_over_polarisations_eV": 3.98, "polarisation_of_plasmon_and_onset": "across c", "lowest_plasmon_eV": 12.92, "interband_onset_eV": null, "reflectance_percent": {"450 nm": 43, "550 nm": 51, "633 nm": 50, "650 nm": 50}, "permittivity_at_633_nm": {"ε1": 0.17, "ε2": 16}, "dip_in_reflectance": {"wavelength_nm": 430, "reflectance_percent": 43}, "interband_ε2": {"0.5 eV": 39, "0.75 eV": 35, "1 eV": 24, "1.25 eV": 17, "1.5 eV": 17, "2 eV": 16, "3 eV": 12, "5 eV": 7.9}, "colour_CIELAB": {"L*": 76, "a*": -1, "b*": 7, "C*": 7}, "sunlight_absorbed_by_an_opaque_piece_percent": 44, "daylight_through_a_10_nm_film_percent": 29, "width_of_hyperbolic_range_eV": 0.0, "absorption_of_a_small_sphere_in_water_um2_per_um3": {"400 to 700 nm": 17, "700 to 1350 nm": 7.1}, "mean_interband_ε2_from_800_to_2500_nm": 26}, "ground_state": {"method": "r²SCAN", "program": "dft", "energy_above_hull_meV_per_atom": 0, "magnetic_order": "none"}, "notes_on_the_results": {"notes": ["The free electrons' plasma energy is 4.72 eV (5.0 across c and 4.0 along c). The plasmon is given for light polarised across c, where the crystal conducts best. That polarisation's ε₁ first rises through zero at 1.32 eV, but with an ε₂ of 19 that is too damped to count as a plasmon. The lowest zero that is sharp, or has little loss, is the plasmon at 12.92 eV.", "For light polarised across c, the ε₂ of the transitions between bands is already over 1 at 0.3 eV, the lowest energy that is looked at, so no onset is given. A clear window, in which it stays under 1 just above the plasmon, is looked for only where the plasmon lies under 5 eV.", "At 633 nm, by axis, ε is −0.45 + 18i across c and 1.4 + 13i along c. Depending on the polarisation, it reflects 53% across c and 45% along c, a contrast of 8 points.", "The absorption of a small sphere of it in water has no strong, clear peak between 0.5 and 5 eV, but rises to 61 μm² per μm³ by 5 eV. The sphere's plasmon needs ε₁ near −3.5 and a small ε₂.", "From 1.85 eV to 2.54 eV, ε₁ is negative for one polarisation and positive for another, and that is the widest of several such stretches. But to count as hyperbolic it has to be larger in size than ε₂ in both, and no such range is 0.05 eV wide. Within that stretch it comes nearest at 2.41 eV, where ε is −1.4 + 13i across c and 1.4 + 12i along c.", "The remaining notes are on the crystal's structure and ground state.", "The crystal's relaxation began in space group P2_1/m with 10 atoms in the primitive cell, and ended within 0.03 Å of the higher symmetry of space group P4/nmm."]}, "run_times": {"this_property": ["r²SCAN single point with independent-particle optics (10 atoms, 294 k-points, 147-point k-mesh for the optics, 175 bands, k·p interpolation between the k-points): 2.6 min on 4 vCPUs (AMD EPYC)."]}}